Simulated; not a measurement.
{"formula": "Tl2Cu2NpS4", "space_group": "C2/m", "property": "magnetic ground state among collinear orders", "method": {"name": "r²SCAN", "program": "dft", "known_error": "On compounds of Ce, Yb and the actinides in our tests, it told rightly whether a magnet has a net moment or is an antiferromagnet in 29 of 41, and gave moments to 30 of 43 that have no magnetic order."}, "notes": ["The moments are spins alone, and a site's is that within a sphere whose radius is about 0.4 of its atom's shortest bond.", "A label such as S1 counts that element's sites, in the structure's order.", "The values with spin–orbit coupling rest on a further run, with no atom moved and the spins started along c. All the others leave it out. A small change in an actinide's spin doesn't show that the coupling matters little.", "A partly filled 5f shell has several states in r²SCAN, and a calculation can end in one that is up to 0.1 eV per atom above the lowest, with another gap and another ranking of the magnetic orders.", "The moments on neptunium are the spins alone, without the orbital moment, which opposes the spin and is usually as large or larger. The real moments on neptunium, and their order, may be quite different, or they may vanish.", "r²SCAN puts the filled 5f levels of neptunium too high and the empty ones too low, so the real gap may be much wider than r²SCAN's."], "caution": "Some of these results are doubtful; see the notes after them.", "structure": {"cell": {"a": 14.276, "b": 3.944, "c": 7.688, "beta": 109.43}, "sites": [["Tl", "4i", 0.1401, 0, 0.5725], ["Cu", "4i", 0.3176, 0, 0.0128], ["Np", "2a", 0, 0, 0], ["S", "4i", 0.1988, 0, 0.1675], ["S", "4i", 0.476, 0, 0.2264]], "relaxed_in": "r²SCAN", "starting_structure": "a calculated one from the Alexandria database"}, "values": {"magnetic_order": "ferromagnetic", "kind_of_order_is_decided_in_this_method": false, "net_moment_μB_per_formula_unit": 3.0, "magnetisation_T": 0.17, "site_moments_μB": {"Cu": -0.04, "Np": 3.0, "S1": -0.04, "S2": -0.04}, "with_spin_orbit": {"sizes_of_spin_moments_μB": {"Np": 2.82}, "net_spin_moment_μB_per_formula_unit": 2.86}, "without_it_on_the_same_k_points": {"sizes_of_spin_moments_μB": {"Np": 3.0}, "net_spin_moment_μB_per_formula_unit": 3.0}, "list_of_orders": [{"order": "spins opposed in none of the Np–Np pairs at 3.94 Å, none at 7.41 Å and half at 7.69 Å", "energy_meV_per_magnetic_atom": -0.1}, {"order": "spins opposed in none of the Np–Np pairs at 3.94 Å, none at 7.41 Å and all at 7.69 Å", "energy_meV_per_magnetic_atom": 0.0}, {"order": "parallel spins", "energy_meV_per_magnetic_atom": 0}, {"order": "spins opposed in half of the Np–Np pairs at 3.94 Å, 1/4 at 7.41 Å and half at 7.69 Å", "energy_meV_per_magnetic_atom": 0.5}, {"order": "spins opposed in all of the Np–Np pairs at 3.94 Å, half at 7.41 Å and all at 7.69 Å", "energy_meV_per_magnetic_atom": 1.1}]}, "ground_state": {"method": "r²SCAN", "program": "dft", "energy_above_hull_meV_per_atom": 0}, "notes_on_the_results": {"notes": ["By their coarse meshes of k-points, the list's energies can be several meV off.", "The magnetic order is undecided, since the lowest states are too close to rank with confidence. One of them has opposed spins and no net moment, and the values are for another.", "This is the lowest state found from 11 collinear starts. The list's distances and energies, per Np, are from rougher runs with fewer k-points, on the structure relaxed from parallel spins. With the full k-points, and relaxed only where that promised a gain, the best other state lies within 0.1 meV per Np of it. The gap depends on the order: in r²SCAN and on the same k-points, another state, with opposed spins and no net moment, has a gap that is 0.05 eV wider. In the rougher runs, an opposed order at +1.1 meV per Np has a gap in r²SCAN that is 0.27 eV wider than parallel spins'. The list leaves out further states, from +0.5 up."]}}